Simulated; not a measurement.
{"formula": "Cs2Zn(SO4)2·6H2O", "space_group": "P2_1/c", "property": "band gap", "method": {"name": "HSE06, without phonons or spin–orbit coupling, but for the values that name the coupling", "program": "dft"}, "notes": ["Coordinates of k are in the reciprocal axes of the conventional cell."], "structure": {"cell": {"a": 6.368, "b": 12.782, "c": 9.282, "beta": 106.84}, "sites": [["Cs", "4e", 0.355, 0.1449, 0.629], ["Zn", "2a", 0, 0, 0], ["H", "4e", 0.0163, 0.6826, 0.653], ["H", "4e", 0.0741, 0.5961, 0.7775], ["H", "4e", 0.0876, 0.1295, 0.2352], ["H", "4e", 0.3085, 0.6392, 0.5235], ["H", "4e", 0.3178, 0.0992, 0.2091], ["H", "4e", 0.333, 0.5603, 0.4026], ["S", "4e", 0.2587, 0.6455, 0.1048], ["O", "4e", 0.0104, 0.1089, 0.8277], ["O", "4e", 0.0579, 0.6818, 0.1415], ["O", "4e", 0.1616, 0.1128, 0.1592], ["O", "4e", 0.1993, 0.5789, 0.969], ["O", "4e", 0.2941, 0.5645, 0.4972], ["O", "4e", 0.3867, 0.7373, 0.0813], ["O", "4e", 0.3971, 0.5832, 0.2332]], "relaxed_in": "r²SCAN", "starting_structure": "a calculated one from the Materials Project"}, "values": {"band_gap_eV": 6.76, "gap_type": "direct", "valence_top_at": "Γ", "conduction_bottom_at": "Γ", "least_direct_gap_eV": 6.76, "band_gap_with_spin_orbit_eV": 6.76}, "ground_state": {"method": "r²SCAN", "program": "dft", "energy_above_hull_meV_per_atom": 0, "band_gap_eV": 5.57, "magnetic_order": "none"}, "notes_on_the_results": {"notes": ["The valence bands are as high at a point near k = (0.34, 0, −0.39), to within 0.01 eV.", "Spin–orbit coupling doesn't change the gap in r²SCAN on this structure, and so is taken not to change HSE06's."], "on_the_method": {"known_error": "In our tests on 19 crystals other than halides to which it gave over 6 eV, HSE06 missed the measured gap, mostly an edge of absorption, by 0.65 eV on average, and was usually too narrow."}}, "run_times": {"this_property": ["HSE06 single point with band energies (62 atoms, 8 k-points, bands at 5 k-points): 29 s on 32 vCPUs (AMD EPYC).", "r²SCAN+SOC single point with band energies (62 atoms, 12 k-points, with a search for the band edges over many further k-points): 37 s on 16 vCPUs (AMD EPYC).", "Together these used 25 vCPU-minutes.", "Of these, the runs added for a study of the band edges with spin–orbit coupling (methods run: r²SCAN+SOC) used 9.9 vCPU-minutes.", "A calculation may also rest on runs that weren't added for it."]}}